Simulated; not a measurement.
{"formula": "MoO3", "space_group": "Pc", "property": "piezoelectric response", "method": {"name": "r²SCAN, from the Berry phases and stresses of strained cells, the Born charges and the vibrations at Γ, at 0 K", "program": "dft", "known_error": "In our tests of r²SCAN on three crystals like wurtzite, d₃₃ was 2 to 20% from the measured one, and a soft crystal's coefficients, or those whose electrons' and atoms' parts largely cancel, can be much further off."}, "notes": ["The coefficients are the independent ones of one domain, in Voigt's notation, with x along a and y in the plane of a and b. e is for a held strain, and d for a free crystal. Both change sign in the inverted crystal.", "The remaining notes are on the crystal's structure and ground state.", "The gap in r²SCAN is typically 20 to 30% too narrow, by our tests."], "caution": "The crystal's structure or ground state is in some doubt; see the notes after the results.", "values": {"largest_longitudinal_e_C_per_m2": 4.34, "largest_longitudinal_d_pC_per_N": 170, "largest_shear_d_pC_per_N": 346, "size_of_hydrostatic_d_pC_per_N": 16.5, "largest_longitudinal_g_mV_m_per_N": 182, "largest_thickness_coupling_k2_percent": 66.2, "largest_shear_thickness_coupling_k2_percent": 85.6, "largest_clamped_film_e31f_C_per_m2": 6.45, "largest_harvesting_figure_GPa": 50.8, "e_C_per_m2": {"e11": -1.94, "e12": -1.07, "e13": 2.24, "e15": -0.06, "e24": -0.17, "e26": -3.77, "e31": 1.94, "e32": 0.72, "e33": -4.26, "e35": -0.29}, "d_pC_per_N": {"d11": -68.5, "d12": -48.3, "d13": 104, "d15": 15.3, "d24": -48.9, "d26": -343, "d31": 88.6, "d32": 67.2, "d33": -166, "d35": -31.7}, "elastic_constants_GPa": {"C11": 58.5, "C12": -6.3, "C13": 16.9, "C22": 113, "C23": 38.4, "C33": 51.8, "C44": 45.9, "C55": 52.3, "C66": 11.9, "C15": 0.4, "C25": -1.0, "C35": -8.5, "C46": -6.1}}, "structure": {"cell": {"a": 5.341, "b": 5.375, "c": 9.215, "beta": 124.83}, "sites": [["Mo", "2a", 0, 0.2418, 0], ["Mo", "2a", 0.4997, 0.2448, 0.4857], ["O", "2a", 0.2611, 0.4668, 0.4858], ["O", "2a", 0.3242, 0.0316, 0.9849], ["O", "2a", 0.3841, 0.2579, 0.264], ["O", "2a", 0.7641, 0.2426, 0.7688], ["O", "2a", 0.8202, 0.4669, 0.0487], ["O", "2a", 0.8862, 0.0355, 0.5488]], "relaxed_in": "r²SCAN", "starting_structure": "a calculated one from the Materials Project"}, "ground_state": {"method": "r²SCAN", "program": "dft", "energy_above_hull_meV_per_atom": 15, "magnetic_order": "none"}, "notes_on_the_results": {"notes": ["The longitudinal e is largest in size along (x, y, z) = (−0.10, 0.00, 1.00), at −4.34 C/m². Of that, +0.05 comes from the electrons with the atoms held, and −4.39 from the atoms' shifts.", "A plate's most nearly longitudinal thickness vibration has a coupling k² of up to 66.2%, with the plate's normal along (x, y, z) = (0.04, 0.00, 1.00). Along it, the static permittivity with the cell held is 19.6, and the stiffness against stretching is 51 GPa. A shear thickness vibration's k² is up to 85.6%, with the normal along (x, y, z) = (−0.53, −0.53, 0.67). Its motion is along (x, y, z) = (0.62, 0.39, 0.68), with an e of 3.87 C/m² in size and a stiffness at zero field of 11.6 GPa. The static permittivity along that normal is 24.7.", "In a film that its substrate holds in the plane, the transverse coefficient e₃₁,f, which is the charge on its faces for a stretch in the plane, is up to 6.45 C/m² in size, with the film's normal along (x, y, z) = (−0.55, 0.00, 0.83). With that normal, e₃₁,f is +6.45 C/m² for a stretch along (x, y, z) = (0.00, 1.00, 0.00), against +0.62 for one across that. Of the +6.45, −0.32 comes from the electrons with the atoms held, and +6.77 from the atoms' shifts. The harvesting figure e₃₁,f²/ε is up to 50.8 GPa, with the normal along (x, y, z) = (0.37, 0.68, 0.63), where e₃₁,f is 3.71 C/m² in size and the film's relative permittivity is 30.7.", "In size, the largest longitudinal d is 170 pC/N, along (x, y, z) = (−0.10, 0.00, 1.00). The largest voltage coefficient g of a plate with electrodes on its faces, which is d over the free crystal's permittivity, both along its normal, is 182 mV m/N, along (x, y, z) = (0.84, 0.47, 0.26). The largest shear coefficient of any cut is 346 pC/N in size, with the field along b, and the shear in a plane that contains the field. The hydrostatic coefficient, which is the polarisation that an equal pressure on all sides gives, is 16.5 pC/N in size.", "The remaining notes are on the crystal's structure and ground state.", "The crystal's relaxation began in space group P1 with 16 atoms in the primitive cell, and ended within 0.03 Å of the higher symmetry of space group Pc.", "The crystal lies 15 meV per atom above another structure of this formula, one from the Materials Project in space group P2_1/c."]}, "run_times": {"this_property": ["r²SCAN DFPT Γ-point phonons, permittivity and Born charges with their ground state (16 atoms, 64 k-points, further k-points of its own for the field's response): 74 s on 16 vCPUs (AMD EPYC).", "r²SCAN DFPT Γ-point phonons with their ground state (16 atoms, 256 k-points): 3.5 min on 16 vCPUs (AMD EPYC).", "r²SCAN single point with Berry-phase polarisation, 13 runs (16 atoms, 100 k-points): 9 to 15 s each on 16 vCPUs (AMD EPYC), summing to 2.4 min.", "Together these used 1.9 vCPU-hours."]}}